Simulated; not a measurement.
{"fragment": "F", "formula": "F", "covered_by": "H*, 6 in the cell, or 5.5 a nm²", "face": "Ir(211)", "about": "Part of a network of reactions for the thermal atomic layer deposition of Ir on itself. The slab was cut from the crystal at rev-vdW-DF2's lattice (a = 3.859 Å), and is 8.5 Å thick, with its lowest 50% of atoms held. It has (111) terraces three atoms wide, between (100) steps. In rev-vdW-DF2's tests of this slab with Cl, CO and an adatom, a finer k-mesh than the energies' moved an energy of adsorption by up to 0.008 eV (0.4%), a wider cell (where the site was the same) by 0.009 eV (0.5%), and more held layers by 0.02 eV (1.2%), where the percentages are of those energies' mean size.", "method": "Plane-wave PAW DFT in our DFT code. rev-vdW-DF2 made the structures and vibrations, from starts that learned potentials proposed, and r²SCAN+rVV10, optB88-vdW and RPBE are single points on those structures. optB88-vdW is close kin to rev-vdW-DF2, so their agreement shows little. RPBE has no dispersion, so it binds large fragments too weakly, to the slab and to each other. A star marks what is adsorbed. Energies are electronic, with no zero-point energy unless they say so. PET-MAD ran with D3 dispersion. The slab is Ir72, with its lowest 36 atoms held, in a cell of 1.09 nm² by 22.5 Å, with a dipole correction. Its k-mesh is 2×2 shifted for structures and 3×3 shifted for energies, which are extrapolated from a Gaussian smearing of 0.2 eV. Each energy had a search for lower electronic states. rev-vdW-DF2's also tested for a magnet, and the other methods have spin only where it found one. In a bond or a structure the slab's atoms are marked (s) and the layer's (l), and z is from the slab's highest atom under the layer alone. Atoms count as bonded within 1.22 times the sum of their covalent radii plus 0.1 Å, and hollows of different stacking aren't told apart. Wavenumbers are with the slab held still, so by the reduced mass the stretch of a bond to one of its atoms is too low, by up to about half where that atom is much the lighter. The layer is held still too, so the stretch of a heavy atom's bond to one of its light atoms can be several times too low. The layer's copies are spectators, and whatever the equation names is added to them. Every structure has that same count, which stay whole on the slab but are arranged anew, and its energy is taken against the layer alone, as its own search arranged it, which needn't be the lowest way. What is added can squeeze the spectators into the rest of a small cell, which can cost more than on a wide face at this coverage. Only a metal atom that is added, bare or in a complex, may bond to spectators, and not if one of its ligands is their like. Any other bond to one counts as another species, and so as another step. Whether such a layer would form, or last at a process's temperature, isn't tested here.", "the_layer_alone_in_rev-vdW-DF2": {"copies_by_their_bonds": {"H to 2 Ir": 6}}, "known_errors": ["Against 9 binding energies of H, O and small molecules on Ru, Rh and Ir, derived from measurements, the mean absolute error was 0.33 eV (29% of the mean size) in rev-vdW-DF2, 0.49 (43%) in r²SCAN+rVV10, 0.33 (29%) in optB88-vdW and 0.29 (25%) in RPBE. In rev-vdW-DF2, all of them were too strong. RPBE's error is mostly that of NH₃ and two alkanes, which it binds too weakly or not at all. In rev-vdW-DF2, 7 differences between them of over 0.2 eV (0.61 on average) were 25% off, and 100% had the right sign. So rev-vdW-DF2 missed our pass mark (0.2 eV and 25%, with differences under 50% off and 85% right in sign). Trends between faces are barely tested. No measured case had a halogen, a precursor or a large ligand, or was on Mo or a compound.", "That check is of clean faces. Among spectators only two values were checked, water's binding among O on Ru and CO's barrier to burning among O on Rh (with 0.44 of a layer, against the measured 0.5), and the mean absolute error was 0.18 eV (20% of the mean size) in rev-vdW-DF2, 0.33 (37%) in r²SCAN+rVV10, 0.18 (21%) in optB88-vdW and 0.27 (30%) in RPBE. These are too few for a pass.", "A lower arrangement may exist. A fragment that is no step's reactant has seldom had such a start.", "Of 161 random states and tops on covered faces, a search twice as long from another seed found one lower by over 0.1 eV for 29 (18%), by 1.12 eV at most, and only a higher one for 25. It found one for 1 of the 2 that had none.", "In 14 random cases with no spin in the narrower cells, VASP's r²SCAN+rVV10 gave the saddles' heights over their two ends within 0.008 eV of this program's on average (1.0% of their mean size), and 0.04 eV at worst."], "search": "The learned potential PET-MAD relaxed 68 starts, and then 32 changes to the lowest. Some were set aside, as a spectator rose out of contact with the slab (6 starts). Another learned potential relaxed the lowest again. DFT relaxed 5 of the proposed structures.", "reaction": "F(g) → F*", "its_energy_eV": {"covered": {"rev-vdW-DF2": -3.67, "r²SCAN+rVV10": -3.62, "optB88-vdW": -3.61, "RPBE": -3.15, "range": "0.52 eV, 15% of their mean size (0.06 eV without RPBE)", "signs": "agree"}, "clean": {"rev-vdW-DF2": -4.25, "r²SCAN+rVV10": -4.19, "optB88-vdW": -4.22, "RPBE": -3.79}}, "rise_from_the_clean_face_eV": {"rev-vdW-DF2": 0.59, "r²SCAN+rVV10": 0.57, "optB88-vdW": 0.61, "RPBE": 0.64, "range": "0.07 eV, 12% of their mean size (0.04 eV without RPBE)", "signs": "agree"}, "in_rev-vdW-DF2": {"bonded": "F to 2 Ir", "bonded_on_the_clean_face": "F to 2 Ir", "bonds_to_the_slab_Å": {"F1–Ir(s)": [2.13, 2.14]}, "bader_charge_e": -0.58, "work_function_eV": {"the_layer_alone": 5.71, "with_it": 5.81}, "wavenumbers_cm-1": "97 222 393", "to_the_nearest_spectators_Å": ["F1–H(l) 2.81", "F1–H(l) 2.85", "F1–H(l) 4.61"], "structure_Å": "F1 0.00 0.00 1.62; Ir(s) 0.93 -1.03 0.01; Ir(s) -1.22 0.69 0.01; H(l) -2.14 1.76 1.14; H(l) 2.33 -1.53 1.05; H(l) -2.20 3.81 0.27"}, "run_times": ["a search for a fragment's layers with the learned potential PET-MAD (98 atoms): 2,523 s on 16 vCPUs (AMD EPYC).", "anneals by molecular dynamics, and relaxations with a learned potential, and not DFT (78 atoms): 129 s on one shared H100.", "relaxations with a learned potential, and not DFT, 2 runs (78 to 79 atoms): 1 s each on one shared H100.", "rev-vdW-DF2 relaxation of a slab in our DFT code, 9 runs (78 to 79 atoms): 43 to 108 s each on 16 vCPUs (AMD EPYC, Intel Xeon).", "rev-vdW-DF2 single point on a slab in our DFT code, with a search for lower electronic states, 3 runs (78 to 79 atoms): 43 to 567 s each on 16 vCPUs (AMD EPYC, Intel Xeon).", "a search for a fragment's poses with the learned potential PET-MAD (73 atoms): 86 s on 16 vCPUs (Intel Xeon).", "a search for a fragment's poses among spectators with the learned potential PET-MAD (79 atoms): 143 s on 16 vCPUs (AMD EPYC).", "r²SCAN+rVV10 single point on a slab in our DFT code, with a search for lower electronic states, 2 runs (78 to 79 atoms): 115 to 127 s each on 16 vCPUs (AMD EPYC).", "optB88-vdW single point on a slab in our DFT code, with a search for lower electronic states, 2 runs (78 to 79 atoms): 36 to 90 s each on 16 vCPUs (AMD EPYC, Intel Xeon).", "RPBE single point on a slab in our DFT code, with a search for lower electronic states, 2 runs (78 to 79 atoms): 35 to 80 s each on 16 vCPUs (AMD EPYC, Intel Xeon).", "rev-vdW-DF2 force constants of an adsorbate by finite differences in our DFT code (79 atoms): 89 s on 16 vCPUs (AMD EPYC)."]}